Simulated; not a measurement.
{"formula": "YCo2P2", "space_group": "P-3m1", "property": "plasma frequency and Fermi velocity", "method": {"name": "r²SCAN", "program": "The DFT code and BoltzTraP2 26.3.1", "known_error": "In our tests on 28 metals, its plasma frequencies missed the measured ones by 13% in the median and were mostly too high, most of all in the magnets Fe and FeSn, at 1.7 and 2.6 times the measured."}, "notes": ["BoltzTraP2 interpolated the bands from 316 irreducible k-points. The sums over the Fermi surface are at 300 K, without spin–orbit coupling. The plasma frequency is Drude's, unscreened. All electrons are taken to have one mean free path λ, which isn't calculated. Correlations that make electrons heavier are left out.", "The remaining notes are on the crystal's structure and ground state.", "r²SCAN puts the magnetic metals Cr, Fe and Co too low in energy beside many of their compounds, so one that has been made can seem unstable, most of all where that element is among its competing phases."], "structure": {"cell": {"a": 3.716, "c": 6.356}, "sites": [["Y", "1a", 0, 0, 0], ["Co", "2d", "1/3", "2/3", 0.3679], ["P", "2d", "1/3", "2/3", 0.7098]], "relaxed_in": "r²SCAN", "starting_structure": "a calculated one from the Alexandria database"}, "values": {"plasma_frequency_eV": 4.76, "rms_fermi_velocity_1e5_m_per_s": 4.64, "resistivity_times_mean_free_path_1e-16_ohm_m2": 10.4, "lowest_plasma_frequency_eV": 3.97, "highest_plasma_frequency_eV": 5.11, "resistivity_times_mean_free_path_along_best_axis_1e-16_ohm_m2": 9.3, "resistivity_times_mean_free_path_along_worst_axis_1e-16_ohm_m2": 13.4}, "ground_state": {"method": "r²SCAN", "program": "dft", "energy_above_hull_meV_per_atom": 85, "magnetic_order": "none"}, "notes_on_the_results": {"notes": ["The plasma frequency is 5.11 eV in the ab plane and 3.97 along c, with a root mean square of 4.76. On their own k-mesh, these sums have 0.61 states per eV and atom at the Fermi level.", "The resistivity times λ is 9.30 × 10⁻¹⁶ Ω m² in the ab plane and 13.4 along c, with a harmonic mean of 10.4.", "The remaining notes are on the crystal's structure and ground state.", "The crystal lies 85 meV per atom above another structure of this formula, one built by analogy with a form of SmCo₂P₂, in space group I4/mmm."]}, "run_times": {"this_property": ["r²SCAN single point with band energies, 3 runs (5 atoms, 648 k-points): from 10 s (bands at 119 k-points) to 30 s (bands at 316 k-points) on 4 vCPUs (Intel Xeon), summing to 53 s.", "BoltzTraP2, band interpolation and Boltzmann transport, 2 runs (5 atoms, 4 bands): 6 s (316 irreducible k-points) and 9 s (119 irreducible k-points) on 4 vCPUs (AMD EPYC).", "Together these used 4.5 vCPU-minutes."]}}